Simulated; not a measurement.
{"formula": "Ba3InSe4Br", "space_group": "I4/mcm", "property": "point defect", "of": {"defect": "La on Ba's site", "site": ["Ba", "8h", 0.1506, 0.6506, 0]}, "method": {"name": "HSE06 supercell at one k-point, with the atoms held where r²SCAN+rVV10 left them after a search in PBEsol, and corrected for its size", "program": "VASP 6.6.1, with our DFT code for the band gap and the permittivities, and pydefect 0.10.1 for the correction"}, "notes": ["Charges from +1 to −1 were calculated, in a supercell of 54 atoms whose images lie 9.7 Å apart. There, at one mean-value k-point, away from Γ, VASP relaxed 13 defect structures with PBEsol, and then, with r²SCAN+rVV10, the best at each charge that the defect held. A relaxation stops, often at its first step in the second functional, once it is predicted to gain under 4 meV more in the first or 8 meV in the second, and that gain is counted. One that runs out of steps may have up to 50 meV left. The size correction (after Kumagai and Oba) uses a static permittivity of 16 to 20 by axis. Of two sites it is on the one that is lowest at a charge of +1, by 0.81 eV in PBEsol. Its other charges were started only there, and on another site its levels may differ.", "VASP then ran HSE06 on four of the defect's structures and on the perfect cell, with the atoms held. Those are the states that were stable in r²SCAN or might become so, with any other spin that lay lowest in PBEsol but that neither of the two could hold, and the hybrid hasn't tested any other charge. The valence-band top is the perfect cell's highest level, moved by r²SCAN's step from its k-point to the true top, and the gap of 3.1 eV is HSE06's by our DFT code.", "Where La has a partly filled d or f shell, its levels are less sure, since its structures and spins come from semilocal functionals, and a hybrid too can misplace such a shell.", "This La has its usual valence at a charge of +1, so at −1 the last electrons may be trapped on the host's atoms beside it. Only the nearest neighbours are listed, so longer bonds may be left out.", "The remaining notes are on the crystal's structure and ground state.", "The gap in r²SCAN+rVV10 is typically 20 to 30% too narrow, by our tests."], "caution": "Some of these results are doubtful; see the notes after them.", "values": {"host_band_gap_eV": 3.15, "stable_charges": null, "transition_levels": [{"charges": "+1/-1", "above_valence_band_eV": null, "below_conduction_band_eV": null}]}, "structure": {"cell": {"a": 8.663, "c": 14.992}, "sites": [["Ba", "4a", 0, 0, 0.25], ["Ba", "8h", 0.1506, 0.6506, 0], ["In", "4b", 0, 0.5, 0.25], ["Se", "16l", 0.1614, 0.6614, 0.3578], ["Br", "4c", 0, 0, 0]], "relaxed_in": "r²SCAN+rVV10", "starting_structure": "a calculated one from the Open Quantum Materials Database"}, "ground_state": {"method": "r²SCAN+rVV10", "program": "our DFT code", "energy_above_hull_meV_per_atom": 0, "magnetic_order": "none"}, "notes_on_the_results": {"notes": ["As the Fermi level rises through the gap, the defect's charge seems to go from +1 to −1. (+1/−1) isn't settled: at a charge of 0, the study in r²SCAN, with self-interaction taken out, traps its electron, and the hybrid binds it less than that study does, and by under 0.6 eV if at all, on a structure from that study. Whatever that state's energy, the charges +1 and −1 cross 2.68 eV above the valence-band top and 0.47 eV below the conduction-band bottom, so the donor level is at least that deep. The charge of −1 may not be stable at all, since the state at a charge of 0 may lie lower.", "Counting from the valence-band top, the study from r²SCAN+rVV10's energies, in the same gap, has (+1/0) at 2.46 eV; (0/−1) unsettled at 2.86 eV. That study's energy at a charge of 0 isn't plain r²SCAN's, whose self-interaction tends to spread a carrier. The trapped electron's energy is taken from its orbital, as calculated in the same structure without that carrier. Not all of that study's levels are settled.", "At a charge of +1, it has 6 Se at 2.98 to 3.26 Å, 2 Br at 3.20 Å and 1 Ba at 3.76 Å, where Ba had 6 Se at 3.14 to 3.44 Å, 2 Br at 3.30 Å and 1 Ba at 3.69 Å. At a charge of −1, it has 6 Se at 2.81 to 3.48 Å, 1 Br at 3.22 Å and 1 Ba at 3.66 Å, where Ba had 6 Se at 3.14 to 3.44 Å, 2 Br at 3.30 Å and 1 Ba at 3.69 Å (of which 1 Br is now 3.58 Å away), and one Se atom has moved 0.9 Å towards the defect's site.", "With self-interaction taken out, the study in r²SCAN traps an electron 0.69 eV from the conduction-band bottom, at a charge of 0. Methods can differ by half an eV or more on such a carrier, even on one structure.", "These further numbers aren't settled. A state at a charge of 0 isn't counted, since a carrier is bound less than in r²SCAN with its self-interaction taken out. If it is counted, then by HSE06's own states, at +1, 0 and −1, the metastable (+1/0) lies 0.33 eV below the conduction-band bottom.", "HSE06 often makes so wide a gap too narrow, by a few tenths of an eV or, in the widest, by over 2 eV, so levels may lie further from one edge or both than is given, and one just inside the true gap may be missed."], "on_the_method": {"known_error": "Twenty donors' levels were 0.13 eV from measured ones on average, but the eight deeper than 0.1 eV were 0.3 off and the worst 1.2."}}, "run_times": {"this_property": ["Our DFT code, r²SCAN single point, 2 runs (18 atoms): 13 s (16 k-points) and 21 s (75 k-points) on 4 vCPUs (AMD EPYC).", "Our DFT code, r²SCAN single point with band energies (18 atoms, 16 k-points, bands at 37 k-points): 15 s on 16 vCPUs (AMD EPYC).", "Our DFT code, r²SCAN single point with band energies, 2 runs (18 atoms, 16 k-points): 19 s (bands at 6 k-points) and 26 s (bands at 13 k-points) on 4 vCPUs (AMD EPYC).", "Our DFT code, HSE06 single point with band energies (18 atoms, 16 k-points, bands at 2 k-points): 2.0 min on 16 vCPUs (Intel Xeon).", "Our DFT code, r²SCAN single point with band energies (18 atoms, 32 k-points, bands at 4 k-points): 9 s on 4 vCPUs (AMD EPYC).", "Our DFT code, r²SCAN DFPT Γ-point phonons, permittivity and Born charges with their ground state (18 atoms, 32 k-points, further k-points of its own for the field's response): 92 s on 16 vCPUs (Intel Xeon).", "pydefect, finite-size charge corrections, 22 runs: 2 to 4 s each on 4 vCPUs (AMD EPYC), summing to 60 s.", "Its runs, timed or not, include those on the perfect crystal, and the semilocal search for the defect's structures."]}}